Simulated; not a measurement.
{"formula": "In2AlAs3", "space_group": "I-4m2", "property": "point defect", "of": {"defect": "C on As's site", "site": ["As", "4f", 0, 0.5, 0.5742]}, "method": {"name": "HSE06 supercell at one k-point, with the atoms held where r²SCAN+rVV10 left them after a search in PBEsol, and corrected for its size", "program": "VASP 6.6.1, with our DFT code for the band gap and the permittivities, and pydefect 0.10.1 for the correction"}, "notes": ["Charges from +1 to −1 were calculated, in a supercell of 54 atoms whose images lie 12.6 Å apart. There, at one mean-value k-point, away from Γ, VASP relaxed eleven defect structures with PBEsol, and then, with r²SCAN+rVV10, the best at each charge that the defect held. A relaxation stops, often at its first step in the second functional, once it is predicted to gain under 4 meV more in the first or 8 meV in the second, and that gain is counted. One that runs out of steps may have up to 50 meV left. The size correction (after Kumagai and Oba) uses a static permittivity of 12.9 to 13.2 by axis. Of two sites it is on the one that is lowest at a charge of −1, by 0.46 eV in PBEsol. Its other charges were started only there, and on another site its levels may differ.", "Only the nearest neighbours are listed, so longer bonds may be left out.", "A shallow level's depth isn't the hybrid's own, since the model takes its mass and permittivity from the study in r²SCAN."], "caution": "Some of these results are doubtful; see the notes after them.", "structure": {"cell": {"a": 4.196, "c": 17.837}, "sites": [["In", "4e", 0, 0, 0.3374], ["Al", "2a", 0, 0, 0], ["As", "2c", 0, 0.5, 0.25], ["As", "4f", 0, 0.5, 0.5742]], "relaxed_in": "r²SCAN+rVV10", "starting_structure": "a calculated one, made by putting other elements into a structure from the Materials Project or the Crystallography Open Database and relaxing it with the learned potential PET-OMat"}, "values": {"host_band_gap_eV": 1.12, "stable_charges": [0, -1], "transition_levels": [{"charges": "0/-1", "above_valence_band_eV": 0.03, "below_conduction_band_eV": 1.09, "kind": "shallow acceptor"}]}, "ground_state": {"method": "r²SCAN+rVV10", "program": "our DFT code", "energy_above_hull_meV_per_atom": 13, "magnetic_order": "none"}, "notes_on_the_results": {"notes": ["VASP then ran HSE06 on two of the defect's structures and on the perfect cell, with the atoms held. Those are the states that were stable in r²SCAN or might become so, and the hybrid hasn't tested any other charge. The valence-band top is the perfect cell's highest level, moved by r²SCAN's step from its k-point to the true top, and the gap of 1.1 eV is HSE06's by our DFT code.", "As the Fermi level rises through the gap, the defect's charge goes from 0 to −1. (0/−1) is shallow: no deeper state of its hole was found, and a hydrogen-like model with a calculated band mass of 0.4 free-electron masses binds it by roughly 0.032 eV. No positive state was found to be stable in the gap.", "Counting from the valence-band top, the study from r²SCAN+rVV10's energies, in the same gap, has (0/−1) shallow, about 0.032 eV from the valence-band top by a hydrogen-like model.", "At a charge of −1, it has 2 Al at 2.02 Å and 2 In at 2.27 Å, where As had 2 Al at 2.48 Å and 2 In at 2.62 Å.", "In HSE06 some of the charge is in a band at a charge of 0, so that state is left out.", "These further numbers aren't settled. A state at a charge of 0 isn't counted, since some of the charge is in a band. If it is counted, then by HSE06's own states, at 0 and −1, (0/−1) lies 0.09 eV above the valence-band top. The energy of so spread a hole depends on the cell. At its one k-point, the perfect crystal's highest filled level lies 0.18 eV below the valence-band top, and the hole gains up to 0.09 eV by exchange with itself.", "The remaining notes are on the crystal's structure and ground state.", "At its size, the gap in r²SCAN+rVV10 is typically 20 to 40% too narrow, by our tests, and can be under half the real one."], "on_the_method": {"known_error": "Only two deep acceptors' levels were checked, which were 0.06 and 0.13 eV deeper than measured."}}, "run_times": {"this_property": ["Our DFT code, r²SCAN single point, 2 runs (6 atoms): 9 s (243 k-points) and 10 s (64 k-points) on 4 vCPUs (AMD EPYC).", "Our DFT code, r²SCAN single point with band energies, 2 runs (6 atoms, 144 k-points): 7 s (bands at 3 k-points) and 16 s (bands at 87 k-points) on 4 vCPUs (AMD EPYC).", "Our DFT code, HSE06 single point (6 atoms, 147 k-points): 22 s on 16 vCPUs (AMD EPYC 9R45).", "Our DFT code, r²SCAN single point with band energies (6 atoms, 147 k-points, bands at 4 k-points): 6 s on 4 vCPUs (AMD EPYC 9R45).", "Our DFT code, r²SCAN DFPT Γ-point phonons, permittivity and Born charges with their ground state (6 atoms, 144 k-points, 576-point k-mesh for the density and further k-points of its own for the field's response): 3.1 min on 4 vCPUs (Intel Xeon 6975P-C).", "pydefect, finite-size charge corrections, 11 runs: 1 to 3 s each on 4 vCPUs (AMD EPYC), summing to 29 s.", "Its runs, timed or not, include those on the perfect crystal, and the semilocal search for the defect's structures."]}}